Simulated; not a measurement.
{"formula": "PtIn8O8", "space_group": "Fm-3m", "property": "electric field gradients and quadrupole couplings", "method": {"name": "r²SCAN", "program": "dft", "known_error": "In our tests on 74 crystals, 83 quadrupole couplings of various elements lay typically 10% from the measured ones, and within 25% four times in five, though small ones can be far off."}, "notes": ["The gradients are for atoms at rest. Vzz is the tensor's principal value of largest size. A coupling is the size of eQVzz/h, for the isotope's tabulated quadrupole moment Q (Stone, IAEA, INDC(NDS)-0833, 2021). A site's number counts its element's sites in the structure's order.", "Spin–orbit coupling is left out, which can move the gradients at and beside Pt and In. In our tests it moved some heavy elements' by next to nothing, and Bi's in Bi₂Se₃ by over half.", "The remaining notes are on the crystal's structure and ground state.", "The gap of an oxide of Zn, Cd, In or tetravalent Sn in r²SCAN is often half the real one."], "structure": {"cell": {"a": 10.257}, "sites": [["Pt", "4a", 0, 0, 0], ["In", "8c", 0.25, 0.25, 0.25], ["In", "24e", 0.2559, 0, 0], ["O", "32f", 0.3662, 0.3662, 0.3662]], "relaxed_in": "r²SCAN", "starting_structure": "a guess, made by putting other elements into another crystal's structure, and relaxing or resizing it with learned potentials"}, "values": {"sites": {"Pt": {"Vzz_1e21_V_per_m2": 0.0}, "In1": {"Vzz_1e21_V_per_m2": 0.0}, "In2": {"Vzz_1e21_V_per_m2": -15.1, "asymmetry": 0.0, "Vzz_axis": "along ⟨100⟩", "isotope": "115In", "quadrupole_coupling_size_MHz": 282, "highest_NQR_line_MHz": 47.0}, "O": {"Vzz_1e21_V_per_m2": 3.93, "asymmetry": 0.0, "isotope": "17O", "quadrupole_coupling_size_MHz": 2.44, "highest_NQR_line_MHz": 0.731}}}, "ground_state": {"method": "r²SCAN", "program": "dft", "energy_above_hull_meV_per_atom": 0, "magnetic_order": "none"}, "notes_on_the_results": {"notes": ["By Löwdin's projections, In2's p orbital along the axis of Vzz holds 0.62 electrons, and the two across it 0.39 each on average. These counts move charge from anions to cations, so they compare only between sites with like neighbours, and to about 0.03 electron. In our tests such counts followed large changes of a gradient, but not always those of about 10%."]}, "run_times": {"this_property": ["r²SCAN single point with electric field gradients (17 atoms, 5×5×5 k-mesh): 7 s on 4 vCPUs (AMD EPYC).", "r²SCAN single point (17 atoms, 5×5×5 k-mesh): 7 s on 4 vCPUs (AMD EPYC).", "Together these used 56 vCPU-seconds."]}}